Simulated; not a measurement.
{"formula": "Mg5In4Bi", "space_group": "P4/mmm", "property": "orbital make-up of the electronic states", "method": {"name": "r²SCAN, with Löwdin's projections of the states", "program": "our DFT code", "known_error": "In our tests on 61 crystals, our DFT code and VASP agreed within 0.05 eV on a centre and 1 point on a share nine times in ten, but another choice of orbitals often changes a share by 10 to 60% of itself, and typically moves a centre by 0.1 eV, or by 0.3 for an early metal's d and 0.7 for a metal's p."}, "notes": ["Our DFT code projects the states on free atoms' orbitals, made orthogonal by Löwdin's method, and our own script averages over energy, so counts and shares are approximate.", "A shell's centre is the mean energy of the middle 80% of its filled states, over all its element's atoms, and its marks are the means around their 10% and 90% points. Its count includes its share of the bonds, so a formally empty shell has one too.", "Energies are from the Fermi level, and states are counted down to −17 eV. A shell may have gaps between its marks, so its centre is a mean and needn't be a level. Weight in a distant band can pull a mark far out, and the centre too.", "Densities of states are of both spins, and are converged to about 5%, except beside narrow peaks and in dips. Those at the Fermi level are averaged over about 0.1 eV, so beside a steep edge they take in its tail.", "The rest of the states lies in shells that aren't named, such as most elements' outer s, or in no orbital, as between the atoms. Most metals' empty p shells aren't projected on, so their neighbours' counts and shares take in part of that weight.", "These states are calculated without spin–orbit coupling, which would split Bi 6p and In 5p."], "caution": "The crystal's structure or ground state is in some doubt; see the notes after the results.", "values": {"filled_shells": {"In 5s": {"electrons_per_atom": 1.6, "centre_eV": -5.29, "lower_mark_eV": -8.1, "upper_mark_eV": -1.3}, "In 5p": {"electrons_per_atom": 2.7, "centre_eV": -2.95, "lower_mark_eV": -6.7, "upper_mark_eV": -0.6}, "Bi 6s": {"electrons_per_atom": 1.9, "centre_eV": -11.2, "lower_mark_eV": -12.3, "upper_mark_eV": -5.7}, "Bi 6p": {"electrons_per_atom": 4.1, "centre_eV": -3.09, "lower_mark_eV": -5.7, "upper_mark_eV": -0.6}}, "states_at_the_fermi_level_per_eV_per_atom": 0.41, "mean_states_per_eV_per_atom_in_ranges_from_the_fermi_level": {"−1.5 to 0 eV": 0.38, "−0.3 to 0 eV": 0.39, "0 to 0.3 eV": 0.42, "0 to 1.5 eV": 0.44}, "shares_at_the_fermi_level_percent": {"In 5p": 43, "Bi 6p": 17, "In 5s": 12, "Bi 6s": 1, "the rest": 28}, "states_at_the_fermi_level_per_eV_per_atom_of_its_element": {"In 5s": 0.12, "In 5p": 0.45, "Bi 6s": 0.021, "Bi 6p": 0.71}}, "structure": {"cell": {"a": 3.806, "c": 16.402}, "sites": [["Mg", "1a", 0, 0, 0], ["Mg", "2g", 0, 0, 0.1954], ["Mg", "2g", 0, 0, 0.393], ["In", "2h", 0.5, 0.5, 0.0972], ["In", "2h", 0.5, 0.5, 0.2931], ["Bi", "1d", 0.5, 0.5, 0.5]], "relaxed_in": "r²SCAN", "starting_structure": "a calculated one from the Alexandria database"}, "ground_state": {"method": "r²SCAN", "program": "our DFT code", "energy_above_hull_meV_per_atom": 90, "magnetic_order": "none"}, "notes_on_the_results": {"notes": ["Within 1.5 eV of the Fermi level the density of states, per eV and atom and averaged over about 0.1 eV, is highest (0.46) at the upper end of that range. Within 1.5 eV of the Fermi level it is lowest (0.36) at −1.45 eV.", "The remaining notes are on the crystal's structure and ground state.", "Started from a learned potential's guess instead, DFT relaxes the crystal into another form, with space group P4/mmm and 23.58 Å³ per atom, which is 22 meV per atom lower, and which the energy above the hull doesn't count."]}, "run_times": {"this_property": ["Our DFT code, r²SCAN single point with density of states (10 atoms, 243 k-points, 1,156-point k-mesh for the density of states): 14 s on 16 vCPUs (AMD EPYC)."]}}